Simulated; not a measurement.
{"formula": "Hf3O3N2", "space_group": "Cm", "property": "elastic stiffness", "method": {"name": "r²SCAN, from the stresses under strains of about 1% with the atoms relaxed, at 0 K", "program": "dft", "known_error": "In our tests of r²SCAN on semiconductors and insulators without moments, the bulk modulus was typically 6% from the measured one (167 crystals), and the shear modulus 4%, mostly too high (57)."}, "notes": ["The constants are the independent ones, in Voigt's notation, with x along a and y in the plane of a and b.", "The first three moduli are a polycrystal's, as Hill's means of Reuss's and Voigt's bounds, and they give the sound speeds and the Debye temperature. The hydrostatic bulk modulus is a single crystal's, in the limit of zero pressure. The minimum conductivity is Cahill's estimate of what vibrations alone would carry in the same solid fully disordered, at high temperature, and isn't the crystal's.", "An elastically stable crystal can still have unstable vibrations.", "The values leave out spin–orbit coupling.", "The remaining notes are on the crystal's structure and ground state.", "The gap in r²SCAN is typically 20 to 30% too narrow, by our tests."], "caution": "The crystal's structure or ground state is in some doubt; see the notes after the results.", "values": {"bulk_modulus_GPa": 199, "shear_modulus_GPa": 83.6, "young_modulus_GPa": 220, "poisson_ratio": 0.32, "elastically_stable": true, "elastic_constants_GPa": {"C11": 331, "C12": 155, "C13": 108, "C22": 342, "C23": 129, "C33": 337, "C44": 117, "C55": 90.7, "C66": 38.5, "C15": 6.3, "C25": 2.4, "C35": 0.4, "C46": -0.3}, "density_g_per_cm3": 9.12, "hydrostatic_bulk_modulus_GPa": 198, "bulk_modulus_bounds_GPa": [198, 199], "shear_modulus_bounds_GPa": [76.6, 90.5], "universal_anisotropy_index": 0.91, "bulk_over_shear_modulus": 2.38, "young_moduli_along_x_y_z_GPa": [252, 249, 279], "linear_compressibilities_along_x_y_z_per_TPa": [1.75, 1.44, 1.86], "longitudinal_sound_speed_km_per_s": 5.83, "transverse_sound_speed_km_per_s": 3.03, "mean_sound_speed_km_per_s": 3.39, "debye_temperature_K": 419, "minimum_lattice_thermal_conductivity_W_per_m_K": 1.1}, "structure": {"cell": {"a": 10.465, "b": 4.037, "c": 10.541, "beta": 90.37}, "sites": [["Hf", "2a", 0, 0, 0], ["Hf", "2a", 0.0023, 0, 0.378], ["Hf", "2a", 0.0527, 0, 0.6809], ["Hf", "2a", 0.6686, 0, 0.1891], ["Hf", "2a", 0.7135, 0, 0.5004], ["Hf", "2a", 0.7164, 0, 0.8716], ["O", "2a", 0.1076, 0, 0.1846], ["O", "2a", 0.1689, 0, 0.866], ["O", "2a", 0.8147, 0, 0.3211], ["O", "2a", 0.8191, 0, 0.0563], ["O", "2a", 0.9043, 0, 0.5531], ["O", "2a", 0.9083, 0, 0.8248], ["N", "2a", 0.1591, 0, 0.5114], ["N", "2a", 0.5565, 0, 0.3553], ["N", "2a", 0.5621, 0, 0.0102], ["N", "2a", 0.6225, 0, 0.6931]], "relaxed_in": "r²SCAN", "starting_structure": "a calculated one from the Alexandria database"}, "ground_state": {"method": "r²SCAN", "program": "dft", "energy_above_hull_meV_per_atom": 20, "magnetic_order": "none"}, "notes_on_the_results": {"notes": ["The remaining notes are on the crystal's structure and ground state.", "The crystal lies 20 meV per atom above another structure of this formula, one from our own calculations in space group Cmc2_1."]}, "run_times": {"this_property": ["r²SCAN relaxation in a fixed cell for the elastic constants, 9 runs (16 atoms, 80 k-points): from 18 s (3 steps) to 76 s (5 steps) on 16 vCPUs, summing to 5.8 min."]}}